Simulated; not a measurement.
{"formula": "MnSn2F6", "space_group": "C2/c", "property": "band gap and magnetic moments under pressure", "method": {"name": "r²SCAN+U (U = 1.7 eV on Mn), from cells of slightly less and more volume with the shape and atoms relaxed, at 0 K", "program": "dft", "known_error": "In our tests of r²SCAN on nine mostly stiff crystals without moments, the gap's dE/d ln V was on average 1.0 eV from the measured one and its dE/dP 7 meV per GPa, though a soft crystal's error per GPa can be many times that, and those tests say nothing of a magnet's slopes."}, "notes": ["The slopes leave out spin–orbit coupling, which can change them.", "The remaining notes are on the crystal's structure and ground state.", "In our tests on five chlorides and bromides, the gap in r²SCAN with a U was up to 1.5 eV too narrow. We have tested no fluoride, whose gap may be several eV too narrow.", "r²SCAN+U can choose the wrong magnetic order, or give one to a crystal that really has none."], "caution": "Some of these results are doubtful; see the notes after them.", "structure": {"cell": {"a": 10.509, "b": 11.759, "c": 5.676, "beta": 112.1}, "sites": [["Mn", "4e", 0, 0.0775, 0.25], ["Sn", "8f", 0.1916, 0.3747, 0.2275], ["F", "8f", 0.1363, 0.0017, 0.1015], ["F", "8f", 0.1315, 0.2038, 0.4492], ["F", "8f", 0.1266, 0.4468, 0.488]], "relaxed_in": "r²SCAN+U (U = 1.7 eV on Mn)", "starting_structure": "a calculated one from the Alexandria database"}, "values": {"gap_slope_with_pressure_meV_per_GPa": null, "gap_slope_with_log_volume_eV": 0.51, "least_direct_gap_slope_with_log_volume_eV": -0.58, "log_moment_slope_with_log_volume": 0.0, "hydrostatic_bulk_modulus_GPa": null}, "ground_state": {"method": "r²SCAN+U", "program": "dft", "energy_above_hull_meV_per_atom": 47, "band_gap_eV": 3.36, "band_gap_with_spin_orbit_eV": 3.35, "magnetic_order": "ferromagnetic", "kind_of_order_is_decided_in_this_method": false}, "notes_on_the_results": {"notes": ["With 2% less and more volume (steps of 0.02 in ln V), and the shape and atoms relaxed, in the same magnetic order, the pressure changes by +0.24 and −0.20 GPa, which is a bulk modulus of 11.1 GPa. Each 1% of volume changes a by 0.45%, b by 0.22% and c by 0.34%, and the angles too. Since layers, chains and molecules are too easily squeezed without dispersion forces, that modulus can't be trusted, and nor can a slope per GPa, so neither counts as a result.", "The r²SCAN+U gap changes by −10 meV when squeezed and by +11 meV when stretched, so dE/d ln V is 0.51 eV and dE/dP is −46.3 meV per GPa.", "The least direct gap changes by +13 meV when squeezed and by −10 meV when stretched, so its dE/d ln V is −0.58 eV and its dE/dP is 52.3 meV per GPa.", "The integral of the spin density's size, which is 0.56 μB per atom, changes by 0.00% when squeezed and by 0.00% when stretched, so d ln m/d ln V is 0.00. The net moment doesn't change.", "A slope of under 1 eV in the volume is within the method's error, so even its sign is unsure.", "The remaining notes are on the crystal's structure and ground state.", "The magnetic order is undecided, since the lowest states are too close to rank with confidence.", "The gap depends on the order: in r²SCAN+U and on the same k-points, another state, with opposed spins and no net moment, has a gap that is 0.13 eV wider."]}, "run_times": {"this_property": ["r²SCAN+U relaxation in a fixed cell, 9 runs (18 atoms, 120 k-points, spin-polarised): from 11 s (1 step) to 52 s (7 steps) on 16 vCPUs (AMD EPYC), summing to 5.3 min.", "r²SCAN+U single point with band energies, 3 runs (18 atoms, 120 k-points, bands at 49 k-points, spin-polarised): 21 to 40 s each on 16 vCPUs, summing to 82 s.", "Together these used 1.8 vCPU-hours."]}}